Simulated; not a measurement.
{"formula": "Hf4AgAu", "space_group": "P4/mmm", "property": "Bader charges", "method": {"name": "r²SCAN, with Bader's analysis of the density", "program": "our DFT code", "known_error": "In our tests on over 100 crystals, our DFT code's and VASP's mean charges of an element differed by 0.01 e in the median, and by about 0.3 e at most, in perchlorates, where our DFT code's match a calculation with all the electrons."}, "notes": ["A Bader charge is not an oxidation state: in a salt it's usually smaller, and in an alloy it also counts how the atoms share the space.", "Our own script averages the atoms' charges, and gives any maximum of the density on a bond between two like atoms of a non-metal or metalloid to those atoms.", "Electrons between the atoms, as in an electride, count as an atom's unless the density has a maximum there.", "The values leave out spin–orbit coupling."], "caution": "Some of these results are doubtful; see the notes after them.", "values": {"mean_charges_e": {"Hf": null, "Ag": -1.19, "Au": -1.5}, "mean_basin_volumes_Å3": {"Hf": 17.9, "Ag": 23.3, "Au": 24.6}, "electrons_outside_the_atoms_per_formula_unit": null}, "structure": {"cell": {"a": 3.218, "c": 11.811}, "sites": [["Hf", "2g", 0, 0, 0.3389], ["Hf", "2h", 0.5, 0.5, 0.1654], ["Ag", "1a", 0, 0, 0], ["Au", "1d", 0.5, 0.5, 0.5]], "relaxed_in": "r²SCAN", "starting_structure": "a calculated one from the Alexandria database"}, "ground_state": {"method": "r²SCAN", "program": "our DFT code", "energy_above_hull_meV_per_atom": 0, "magnetic_order": "none"}, "notes_on_the_results": {"notes": ["The density has maxima away from the nuclei, whose 0.66 electrons per formula unit belong to no atom.", "Some are so faint that a small change of the density could remove them. Hf has +0.84 e with them and about +0.67 without, so its charge is not settled.", "The basins leave out 2% of the cell, where the density is under 0.001 electrons per bohr³ or belongs to no atom."]}, "run_times": {"this_property": ["Our DFT code, r²SCAN single point with Bader charges (6 atoms, 726 k-points): 38 s on 4 vCPUs (AMD EPYC)."]}}